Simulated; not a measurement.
{"formula": "Cs2CuNbSe4", "space_group": "Fddd", "property": "electronic permittivity and Born charges", "method": {"name": "HSE06 perturbation theory, with the ions held, on the structure from r²SCAN+rVV10", "program": "dft", "known_error": "In our tests of HSE06 on 19 crystals without moments, the electronic permittivity was typically 2% from the measured one, and at worst 35% too low."}, "notes": ["The indices and the reflectance, at normal incidence, hold well below the gap and above the vibrations, and the polarisability is by Clausius and Mossotti's relation. A single permittivity is a mean over directions, and the single index and the reflectance follow from the mean electronic permittivity. The principal indices are listed lowest first, and the birefringence is their spread.", "Tensors have x along a and y in the plane of a and b, and a Born tensor is that of the atom at its site's listed position, with a row for each direction of the field.", "The structure's stability wasn't tested in HSE06.", "The remaining notes are on the crystal's structure and ground state.", "r²SCAN+rVV10 puts Cu's and Ag's filled d levels too high, so such a compound's gap is typically 0.6 to 1.1 eV too narrow, and can close."], "values": {"electronic_permittivity": 4.43, "refractive_index": 2.1, "principal_refractive_indices": [1.97, 2.023, 2.303], "birefringence": 0.332, "reflectance_below_the_gap": 0.126, "electronic_polarisability_Å3_per_formula_unit": 33.5, "electronic_permittivity_tensor": [[5.3, 0, 0], [0, 4.09, 0], [0, 0, 3.88]], "born_charges_e": [{"site": "Cs", "mean": 1.37, "tensor": [[1.24, -0.05, 0], [0, 1.48, 0], [0, 0, 1.38]]}, {"site": "Cu", "mean": 0.23, "tensor": [[0.02, 0, 0], [0, 0.34, 0], [0, 0, 0.34]]}, {"site": "Nb", "mean": 2.3, "tensor": [[3.81, 0, 0], [0, 1.81, 0], [0, 0, 1.28]]}, {"site": "Se", "mean": -1.32, "tensor": [[-1.58, 0.95, -0.81], [0.45, -1.28, 0.73], [-0.3, 0.61, -1.09]]}]}, "structure": {"origin_choice": 2, "cell": {"a": 5.773, "b": 14.454, "c": 25.259}, "sites": [["Cs", "16g", 0.125, 0.125, 0.4461], ["Cu", "8a", 0.125, 0.125, 0.125], ["Nb", "8b", 0.125, 0.125, 0.625], ["Se", "32h", 0.1219, 0.2796, 0.9295]], "relaxed_in": "r²SCAN+rVV10", "starting_structure": "a measured one from the Crystallography Open Database"}, "ground_state": {"method": "r²SCAN+rVV10", "program": "dft", "energy_above_hull_meV_per_atom": 0, "magnetic_order": "none"}, "run_times": {"this_property": ["HSE06 single point (16 atoms, 12 k-points): 27 s on 16 vCPUs (AMD EPYC).", "HSE06 DFPT permittivity and Born charges with their ground state (16 atoms, 12 k-points, further k-points of its own for the field's response): 2.1 min on 32 vCPUs (AMD EPYC).", "Together these used 75 vCPU-minutes."]}}